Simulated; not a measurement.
{"formula": "RbC8", "space_group": "Fddd", "property": "sound speeds, the Debye temperature, and rough estimates of the thermal conductivity", "method": {"name": "Christoffel's equation for sound, starting from the crystal as relaxed in r²SCAN", "program": "dft", "run_in": "r²SCAN", "by_quantity": ["Debye temperature, longitudinal speed of sound, transverse speed of sound: r²SCAN, from the elastic constants"], "in_general": "The elastic constants, from strained cells in the ground state's own method, give the speeds and the Debye temperature. Cahill's model gives the conductivity of a glass, and Slack's formula a rough one for the crystal, with no scattering calculated and the anharmonicity guessed from Poisson's ratio. In our test on 51 measured crystals, with r²SCAN's elastic constants, Slack's was typically off by a factor of 2.6, either way. The ground state's own program gives the stresses. Our own scripts fit the elastic constants to them, and apply the published formulas."}, "structure": {"origin_choice": 2, "cell": {"a": 4.949, "b": 8.572, "c": 22.652}, "sites": [["Rb", "8a", 0.125, 0.125, 0.125], ["C", "32h", 0.125, 0.2916, 0], ["C", "32h", 0.1249, 0.2917, 0.5012]], "relaxed_in": "r²SCAN", "starting_structure": "a calculated one from the Alexandria database"}, "values": {"longitudinal_sound_speed_of_a_polycrystal_in_km/s": 8.98, "shear_sound_speed_of_a_polycrystal_in_km/s": 5.4, "Debye_mean_of_the_sound_speeds_in_km/s": 2.79, "highest_sound_speed_in_any_direction_in_km/s": 15.8, "lowest_sound_speed_in_any_direction_in_km/s": 1.28, "acoustic_impedance_of_a_polycrystal_in_MRayl": 22.5, "Debye_temperature_from_the_elastic_constants_in_K": 350, "least_lattice_thermal_conductivity_at_300_K_by_Cahill's_model_in_W/(m_K)": 1.41, "lattice_thermal_conductivity_at_300_K_by_Slack's_formula_in_W/(m_K)": null}, "notes_on_the_results": {"notes": ["Sound, from the elastic constants by the DFT code's r²SCAN: in a polycrystal 8.98 km/s lengthwise and 5.40 in shear, from a bulk modulus of 105 GPa, a shear modulus of 73.3 GPa and a density of 2.51 g/cm³. Its acoustic impedance is 22.5 MRayl.", "The three waves' speeds in km/s are 15.80, 10.38 and 1.28 along a; 15.79, 10.38 and 1.40 along b; 4.37, 1.40 and 1.28 along c. Over all directions they range from 1.28 to 15.80.", "Debye temperature: 350 K, from a mean speed of 2.79 km/s, which is over the single crystal's directions and weights the slowest waves most.", "Cahill's model gives 1.41 W/(m K) at 300 K for the conductivity that its lattice would have as a glass, which is roughly the least that it could have.", "In r²SCAN it is a metal, whose electrons carry and scatter heat, so Slack's estimate is left out."]}, "run_times": {"this_calculation": ["r²SCAN relaxation in a fixed cell for the elastic constants, 6 runs (18 atoms, 14×14×14 k-mesh): from 2.2 min to 4.3 min (both of those: 5 steps) on 16 vCPUs, summing to 18 min."]}}